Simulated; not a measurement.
{"material": "amorphous Al₇₅Si₁₆Y₉ oxynitride with 39% N", "family": "silicate glasses and oxynitrides", "design": {"base": "Al", "second": "Si", "second_percent": 16, "third": "Y", "third_percent": 9, "fourth": null, "fourth_percent": 0, "nitrogen": 39}, "nominal_atomic_percent": {"Al": 32.3, "N": 22.21, "O": 34.73, "Si": 6.89, "Y": 3.88}, "method": "One cell of this glass, which learned potentials quenched from the melt and DFT then relaxed. One cell's values scatter about the glass's. Springs kept the hot anions from pairing. So fast a quench leaves more disorder than a real glass has, and the composition may really crystallise or unmix. VASP then calculated the cells in r²SCAN+rVV10 at one k-point, without spin. A cell counts as relaxed if no force is over 0.15 eV/Å. A learned potential proposes how the ions follow a strain or a field, and directions in which it slides are pinned. That can leave one cell's modulus a fifth too high. The moduli are Voigt's averages, an upper bound. Neighbours are counted within 1.32 times the cation's usual distance to its three nearest anions, and their means are over the cations. The mean bond length averages each kind of bond's median. The formation energy is from the elements' crystals and molecules, whose runs had their own cutoff and k-meshes, with no correction. The electrons' responses are plain r²SCAN's. The spectrum is of independent electrons on a finer mesh, with the empty bands raised by HSE06's shift. Tauc's line is fitted where α is 30,000 to 200,000 per cm, and no gap is given where it ends well below the cells' lowest transitions. The index is at 633 nm, from ε∞ in a finite field, with that spectrum's dispersion.", "check_against_measurements": {"summary": "Against measurements on dense films and bulk glasses of oxides and oxynitrides, this method's mean error, and its root-mean-square error in a change, were: density 1% low and 5% (45 cases); Young's modulus 18% low and 21% (29 cases); index 1% high and 3% (34 cases); dielectric constant κ 3% low and 37% (76 cases); Tauc gap 13% low and 23% (31 cases, and 1 with no value). Over amorphous materials of all sorts, they were 1% high and 2% for 50 bond lengths, and 1% high and 13% for 53 coordination numbers. No formation energy or thermal conductivity was compared.", "properties": {"density": {"bar": "met", "least_change_taken_as_resolved": "12%"}, "Young's modulus": {"bar": "missed, with an error in a change of 21% (23% among films), against a bar of 11% and 64% for predicting no change", "least_change_taken_as_resolved": "26%"}, "refractive index": {"bar": "missed, with an error in a change of 4.1% among films, against a bar of 3.5% and 19% for predicting no change", "least_change_taken_as_resolved": "7%"}, "dielectric constant κ": {"bar": "missed, with an error in a change of 37% (45% among films), against a bar of 15% and 90% for predicting no change", "least_change_taken_as_resolved": "45%"}, "Tauc gap": {"bar": "missed, with an error in a change of 23%, against a bar of 9% and 39% for predicting no change", "least_change_taken_as_resolved": "26%"}, "mean bond length": {"bar": "missed, with an error in a change of 2.7% among films, against a bar of 2% and 22% for predicting no change", "least_change_taken_as_resolved": "4%"}, "mean coordination number": {"bar": "missed, with an error in a change of 13% (15% among films), against a bar of 10% and 69% for predicting no change", "least_change_taken_as_resolved": "17%"}}}, "atoms_in_the_cell": {"Al": 32, "N": 22, "O": 35, "Si": 7, "Y": 4}, "density_g_per_cm3": 3.329, "youngs_modulus_gpa": 174.702, "mean_coordination": 4.465, "mean_bond_length_angstrom": 1.904, "formation_energy_ev_per_atom": -2.434, "static_dielectric_constant": 10.218, "refractive_index": 1.878, "tauc_gap_ev": 4.412, "bulk_modulus_gpa": 123.605, "shear_modulus_gpa": 69.083, "electronic_dielectric_constant": 3.435, "hse06_gap_between_levels_at_gamma_ev": 3.522, "failures": [], "structure_from_the_learned_potential": {"cubic_cell_side_angstrom": 10.449, "positions_angstrom": {"Al": [[2.219, 0.051, 1.785], [6.685, 3.854, 8.364], [9.069, 3.172, 0.468], [0.581, 9.649, 7.64], [0.914, 5.124, 9.272], [4.211, 2.433, 6.789], [2.472, 8.317, 6.094], [8.175, 8.372, 8.989], [8.161, 0.71, 3.728], [9.572, 7.23, 0.584], [2.653, 2.996, 9.674], [6.055, 4.114, 0.799], [9.617, 3.479, 3.8], [3.768, 8.194, 8.374], [2.724, 0.259, 8.775], [0.225, 5.967, 5.788], [6.468, 6.978, 1.152], [5.821, 0.109, 5.087], [9.724, 3.988, 7.581], [9.988, 1.762, 8.704], [7.414, 1.206, 9.785], [5.956, 7.501, 4.614], [1.909, 8.516, 0.186], [2.166, 3.637, 4.958], [4.617, 5.559, 6.578], [9.846, 10.23, 0.888], [0.219, 1.4, 5.617], [6.113, 1.398, 2.022], [8.419, 5.401, 2.618], [7.488, 2.148, 6.722], [5.486, 8.954, 2.627], [6.468, 6.621, 8.863]], "N": [[4.372, 1.038, 5.651], [2.972, 7.369, 9.769], [8.888, 9.425, 3.971], [10.229, 3.52, 9.379], [7.811, 7.022, 10.269], [7.221, 3.277, 10.081], [2.705, 4.737, 9.598], [7.969, 4.047, 6.909], [4.487, 7.59, 3.561], [5.059, 3.051, 1.958], [3.245, 1.028, 2.933], [2.332, 9.213, 7.711], [9.56, 4.036, 2.02], [3.307, 5.937, 1.743], [0.516, 4.455, 4.711], [2.504, 9.538, 4.762], [6.891, 7.686, 2.917], [3.705, 4.086, 5.908], [6.034, 0.084, 3.272], [9.45, 6.981, 2.445], [6.085, 5.811, 5.344], [2.294, 8.639, 1.986]], "O": [[7.193, 9.831, 9.3], [8.238, 1.502, 8.177], [8.438, 9.296, 1.355], [6.762, 5.275, 1.957], [0.37, 6.068, 0.18], [10.273, 2.446, 6.96], [9.19, 1.254, 0.001], [4.416, 10.081, 8.982], [2.55, 2.421, 0.84], [5.649, 5.251, 8.058], [7.81, 1.778, 2.316], [5.459, 8.028, 8.968], [5.965, 0.707, 0.334], [2.365, 10.276, 0.036], [7.352, 1.037, 5.421], [10.381, 10.226, 6.095], [9.567, 1.822, 4.315], [5.293, 5.734, 0.06], [3.178, 2.01, 8.333], [8.104, 4.457, 4.191], [1.886, 6.739, 3.735], [3.772, 7.155, 6.775], [0.494, 0.196, 2.157], [1.885, 1.837, 5.16], [5.498, 8.632, 0.872], [0.791, 7.622, 5.873], [0.339, 5.389, 7.529], [0.095, 8.716, 0.117], [9.548, 8.914, 8.125], [5.881, 2.535, 7.482], [7.561, 7.344, 7.68], [8.887, 6.368, 5.62], [2.761, 3.695, 3.217], [6.334, 8.909, 5.592], [0.838, 0.645, 8.655]], "Si": [[5.642, 9.555, 9.91], [7.679, 5.23, 5.621], [3.056, 7.355, 2.737], [3.519, 5.969, 0.044], [8.405, 8.397, 2.745], [3.075, 0.636, 4.631], [3.429, 2.527, 2.212]], "Y": [[4.71, 4.963, 3.47], [0.696, 8.79, 3.766], [8.573, 8.637, 6.108], [1.087, 5.282, 2.293]]}}, "structure_relaxed_by_dft": {"cubic_cell_side_angstrom": 10.444, "positions_angstrom": {"Al": [[2.222, 0.048, 1.793], [6.689, 3.843, 8.354], [9.073, 3.191, 0.446], [0.581, 9.645, 7.646], [0.921, 5.143, 9.241], [4.205, 2.433, 6.795], [2.473, 8.32, 6.093], [8.169, 8.365, 8.982], [8.149, 0.7, 3.729], [9.572, 7.224, 0.585], [2.646, 3.007, 9.669], [6.049, 4.119, 0.795], [9.603, 3.458, 3.786], [3.777, 8.216, 8.368], [2.725, 0.263, 8.777], [0.225, 5.969, 5.766], [6.465, 6.973, 1.15], [5.814, 0.095, 5.088], [9.734, 3.985, 7.56], [9.988, 1.764, 8.699], [7.415, 1.206, 9.784], [5.958, 7.48, 4.614], [1.91, 8.52, 0.189], [2.158, 3.636, 4.965], [4.611, 5.559, 6.589], [9.838, 10.237, 0.894], [0.216, 1.394, 5.612], [6.092, 1.391, 2.028], [8.414, 5.394, 2.617], [7.487, 2.134, 6.717], [5.467, 8.936, 2.637], [6.468, 6.612, 8.869]], "N": [[4.373, 1.047, 5.641], [2.982, 7.386, 9.766], [8.893, 9.414, 3.973], [10.22, 3.536, 9.361], [7.816, 7.017, 10.266], [7.223, 3.283, 10.071], [2.712, 4.749, 9.563], [7.972, 4.037, 6.9], [4.481, 7.552, 3.562], [5.047, 3.048, 1.943], [3.236, 1.04, 2.931], [2.335, 9.219, 7.706], [9.555, 4.033, 2.01], [3.299, 5.922, 1.726], [0.499, 4.44, 4.708], [2.494, 9.546, 4.765], [6.88, 7.686, 2.913], [3.684, 4.085, 5.936], [6.016, 0.072, 3.274], [9.439, 6.976, 2.443], [6.081, 5.787, 5.345], [2.311, 8.633, 1.985]], "O": [[7.201, 9.827, 9.306], [8.238, 1.504, 8.178], [8.436, 9.301, 1.365], [6.753, 5.272, 1.962], [0.371, 6.068, 0.164], [10.278, 2.437, 6.959], [9.19, 1.266, 0.007], [4.417, 10.072, 8.968], [2.512, 2.474, 0.851], [5.656, 5.243, 8.057], [7.783, 1.779, 2.335], [5.469, 8.028, 8.968], [5.958, 0.708, 0.329], [2.379, 10.285, 0.044], [7.347, 1.02, 5.42], [10.364, 10.222, 6.111], [9.56, 1.805, 4.311], [5.3, 5.745, 0.055], [3.186, 2.01, 8.343], [8.102, 4.448, 4.184], [1.876, 6.72, 3.722], [3.775, 7.16, 6.771], [0.499, 0.198, 2.159], [1.877, 1.839, 5.155], [5.5, 8.627, 0.879], [0.795, 7.623, 5.864], [0.346, 5.395, 7.505], [0.096, 8.717, 0.134], [9.556, 8.887, 8.134], [5.88, 2.53, 7.475], [7.556, 7.332, 7.675], [8.88, 6.365, 5.6], [2.77, 3.7, 3.237], [6.331, 8.891, 5.589], [0.842, 0.645, 8.662]], "Si": [[5.642, 9.55, 9.909], [7.678, 5.218, 5.617], [3.055, 7.334, 2.725], [3.513, 5.975, 0.029], [8.397, 8.393, 2.751], [3.071, 0.644, 4.63], [3.418, 2.537, 2.211]], "Y": [[4.72, 4.958, 3.469], [0.699, 8.779, 3.755], [8.576, 8.63, 6.109], [1.087, 5.26, 2.282]]}}, "run_times": ["melt and quench on the learned potential PET-MAD-S 1.6 (with VASP's single points, to correct its pressure), 6 runs (100 to 102 atoms): 2,641 to 2,952 s each on 4 vCPUs (Intel Xeon).", "r²SCAN+rVV10 relaxation in VASP, 6 runs (100 to 102 atoms): 258 to 448 s each on 16 vCPUs (AMD EPYC, Intel Xeon).", "r²SCAN response to a field in VASP, 4 runs (100 to 102 atoms): 527 to 1,094 s each on 16 vCPUs (AMD EPYC, Intel Xeon).", "r²SCAN+rVV10 force constants in VASP, 4 runs (100 to 102 atoms): 443 to 618 s each on 16 vCPUs (AMD EPYC).", "r²SCAN+rVV10 elastic constants in VASP, 6 runs (100 to 102 atoms): 582 to 890 s each on 16 vCPUs (AMD EPYC, Intel Xeon).", "HSE06 levels in VASP, 4 runs (100 to 102 atoms): 119 to 194 s each on 16 vCPUs (AMD EPYC).", "r²SCAN optical spectrum in VASP, 4 runs (100 to 102 atoms): 435 to 750 s each on 16 vCPUs (AMD EPYC, Intel Xeon)."]}